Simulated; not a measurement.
{"formula": "ScTi3Cu2", "space_group": "P4mm", "property": "a calculation that gave no result", "of": {"calculation": "magnetocrystalline anisotropy", "settings": {"functional": "r2SCAN", "self-consistent": false}}, "method": {"name": "magnetocrystalline anisotropy, for the crystal as relaxed in r²SCAN", "program": "dft"}, "notes": ["The remaining notes are on the crystal's structure and ground state.", "r²SCAN can give a metal moments that are too large, or that the real one lacks, and can choose the wrong order."], "caution": "The crystal's structure or ground state is in some doubt; see the notes after the results.", "structure": {"cell": {"a": 2.982, "c": 10.94}, "sites": [["Sc", "1a", 0, 0, 0], ["Ti", "1a", 0, 0, 0.3201], ["Ti", "1b", 0.5, 0.5, 0.4868], ["Ti", "1b", 0.5, 0.5, 0.7914], ["Cu", "1a", 0, 0, 0.6375], ["Cu", "1b", 0.5, 0.5, 0.1752]], "relaxed_in": "r²SCAN", "starting_structure": "a calculated one from the Open Quantum Materials Database"}, "ground_state": {"method": "r²SCAN", "program": "dft", "energy_above_hull_meV_per_atom": 77, "magnetic_order": "antiferromagnetic", "kind_of_order_is_decided_in_this_method": false}, "notes_on_the_results": {"notes": ["The anisotropy is not settled, since the spins' response to spin–orbit coupling could not be solved.", "The remaining notes are on the crystal's structure and ground state.", "The magnetic order is undecided, since the lowest states are too close to rank with confidence."]}, "run_times": {"this_calculation": ["r²SCAN single point with force-theorem magnetic anisotropy, stopped by an error (12 atoms, 196 k-points, spin-polarised): 2.4 min on 16 vCPUs (Intel Xeon)."]}}